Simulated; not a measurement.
{"formula": "Sr2EuI6", "space_group": "C2/m", "property": "electric field gradients and quadrupole couplings", "method": {"name": "r²SCAN+rVV10", "program": "dft", "known_error": "In our tests on 74 crystals, none a known magnet or with a U, 83 quadrupole couplings lay typically 10% from the measured ones, but small ones can be far off, and in four salts with nearly degenerate d orbitals Fe's Mössbauer splittings were mostly 1.6 to 3 times too large."}, "notes": ["The gradients are for atoms at rest. Vzz is the tensor's principal value of largest size. A coupling is the size of eQVzz/h, for the isotope's tabulated quadrupole moment Q (Stone, IAEA, INDC(NDS)-0833, 2021). A site's number counts its element's sites in the structure's order.", "Spin–orbit coupling is left out, which can move the gradients at and beside Eu and I. In our tests it moved some heavy elements' by next to nothing, and Bi's in Bi₂Se₃ by over half.", "We haven't compared a gradient at Eu with measurement, so the known error doesn't cover it.", "The gradients are those of the magnetic state, whose order, uneven filling of the orbitals or slight distortion can give a site a gradient or an asymmetry that the structure's symmetry forbids. Where it makes a site's atoms differ, the largest is given. An NQR line leaves out the hyperfine field of that order, which would split it.", "The remaining notes are on the crystal's structure and ground state.", "r²SCAN can make the volume of a compound of divalent Eu 5% too small.", "r²SCAN puts europium's filled 4f states too high, so the real gap may be much wider than r²SCAN's.", "With spin–orbit coupling a gap in r²SCAN+rVV10 is usually too narrow, so it needn't be nearer the real one than the gap without.", "r²SCAN+rVV10 can choose the wrong magnetic order, or give one to a crystal that really has none."], "caution": "The crystal's structure or ground state is in some doubt; see the notes after the results.", "structure": {"cell": {"a": 19.487, "b": 4.726, "c": 8.846, "beta": 97.41}, "sites": [["Sr", "4i", 0.3337, 0, 0.6685], ["Eu", "2a", 0, 0, 0], ["I", "4i", 0.1675, 0, 0.075], ["I", "4i", 0.1645, 0, 0.5876], ["I", "4i", 0.5028, 0, 0.7483]], "relaxed_in": "r²SCAN+rVV10", "starting_structure": "a guess, made by putting other elements into another crystal's structure, and relaxing or resizing it with learned potentials"}, "values": {"sites": {"Sr": {"Vzz_1e21_V_per_m2": 1.12, "asymmetry": 0.07, "isotope": "87Sr", "quadrupole_coupling_size_MHz": 8.27, "highest_NQR_line_MHz": 1.38}, "Eu": {"Vzz_1e21_V_per_m2": 2.21, "asymmetry": 0.08, "isotope": "151Eu", "quadrupole_coupling_size_MHz": 48.2, "highest_NQR_line_MHz": 14.4}, "I1": {"Vzz_1e21_V_per_m2": -2.01, "asymmetry": 0.25, "Vzz_axis": "at 58° to its shortest bond (to Eu)", "isotope": "127I", "quadrupole_coupling_size_MHz": 33.5, "highest_NQR_line_MHz": 9.93}, "I2": {"Vzz_1e21_V_per_m2": -2.43, "asymmetry": 0.23, "Vzz_axis": "at 58° to its shortest bond (to Sr)", "isotope": "127I", "quadrupole_coupling_size_MHz": 40.4, "highest_NQR_line_MHz": 12.0}, "I3": {"Vzz_1e21_V_per_m2": -2.55, "asymmetry": 0.37, "Vzz_axis": "at 56° to its shortest bond (to Eu)", "isotope": "127I", "quadrupole_coupling_size_MHz": 42.5, "highest_NQR_line_MHz": 12.4}}}, "ground_state": {"method": "r²SCAN+rVV10", "program": "dft", "energy_above_hull_meV_per_atom": 14, "magnetic_order": "ferromagnetic", "kind_of_order_is_decided_in_this_method": false}, "notes_on_the_results": {"notes": ["By Löwdin's projections, I1's p orbital along the axis of Vzz holds 1.79 electrons, and the two across it 1.78 each on average; I2's p orbital along the axis of Vzz holds 1.80 electrons, and the two across it 1.78 each on average; I3's p orbital along the axis of Vzz holds 1.79 electrons, and the two across it 1.77 each on average. These counts move charge from anions to cations, so they compare only between sites with like neighbours, and to about 0.03 electron. In our tests an imbalance of under 0.2 electron followed the gradient poorly.", "The remaining notes are on the crystal's structure and ground state.", "Learned potentials relaxed some other structures of this formula and put them higher, and DFT didn't calculate them, so one may still be lower.", "The magnetic order is undecided, since the lowest states are too close to rank with confidence.", "The gap depends on the order: in r²SCAN+rVV10 and on the same k-points, another state, with opposed spins and no net moment, has a gap that is 0.08 eV wider."]}, "run_times": {"this_property": ["r²SCAN+rVV10 single point with electric field gradients (9 atoms, 256 k-points, spin-polarised): 2.2 min on 16 vCPUs (Intel Xeon).", "r²SCAN+rVV10 single point (9 atoms, 256 k-points, spin-polarised): 52 s on 16 vCPUs (AMD EPYC).", "Together these used 49 vCPU-minutes."]}}